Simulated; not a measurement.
{"formula": "CaMn2HfO6", "space_group": "R3", "property": "effective masses", "method": {"name": "r²SCAN+U without spin–orbit coupling or phonons, as the bare bands' conductivity masses, averaged over each edge's carriers at 300 K", "program": "The DFT code and BoltzTraP2 26.3.1", "known_error": "We have no test on magnets, whose masses depend strongly on the functional and the U."}, "notes": ["A carrier's mass is the harmonic mean over directions.", "The distance to the next band is the least at one k-point, among the states within 0.1 eV of the edge.", "A density-of-states mass is that of one band with both spins which would hold as many carriers.", "The moments are held in their order, which a real crystal may have lost at 300 K. Another order, even of nearly the same energy, can halve or double a heavy mass.", "These masses can depend strongly on the U, and with the same U two codes differed by a quarter in one of our tests. Real carriers in such a crystal may hop as small polarons, which are left out.", "Coordinates of k are in the reciprocal axes of the conventional cell.", "The remaining notes are on the crystal's structure and ground state.", "In our tests on oxides, the gap in r²SCAN with a U missed measured ones by 0.5 eV on average, and was about as often too wide as too narrow.", "r²SCAN+U can choose the wrong magnetic order, or give one to a crystal that really has none."], "caution": "Some of these results are doubtful; see the notes after them.", "values": {"electron_mass_mₑ": 2.1, "electron_masses_by_direction_mₑ": {"in the ab plane": 2.2, "along c": 1.9}, "electron_density_of_states_mass_mₑ": 2.9, "effective_density_of_conduction_states_at_300_K_per_cm3": 1.3e+20, "conduction_bottom_at": "zone-boundary point k = (0, 0.5, 1)", "distance_to_the_next_conduction_band_of_its_spin_eV": 0.72, "distance_to_the_conduction_bottom_of_the_other_spin_eV": 1.64, "hole_mass_mₑ": 0.98, "hole_masses_by_direction_mₑ": {"in the ab plane": 0.96, "along c": 1.0}, "hole_density_of_states_mass_mₑ": 2.1, "effective_density_of_valence_states_at_300_K_per_cm3": 7.4e+19, "valence_top_at": "zone-boundary point k = (0.5, 0, 0.5)", "distance_to_the_next_valence_band_of_its_spin_eV": 0.27, "distance_to_the_valence_top_of_the_other_spin_eV": 1.87}, "structure": {"cell": {"a": 5.295, "c": 14.338}, "sites": [["Ca", "3a", 0, 0, 0], ["Mn", "3a", 0, 0, 0.2149], ["Mn", "3a", 0, 0, 0.7269], ["Hf", "3a", 0, 0, 0.5172], ["O", "9b", 0.0412, 0.3639, 0.7969], ["O", "9b", 0.0815, 0.7421, 0.2845]], "relaxed_in": "r²SCAN+U (U = 1.7 eV on Mn)", "starting_structure": "a calculated one from the Alexandria database"}, "ground_state": {"method": "r²SCAN+U", "program": "dft", "energy_above_hull_meV_per_atom": 72, "magnetic_order": "ferromagnetic"}, "notes_on_the_results": {"notes": ["The gap of these bands, 0.79 eV, is well under HSE06's, 1.54, but HSE06 can overstate the gaps of such compounds, so either may be the nearer."]}, "run_times": {"this_property": ["r²SCAN+U single point with band energies, 5 runs (10 atoms, 400 k-points, spin-polarised): from 23 s (bands at 78 k-points) to 48 s (bands at 320 k-points) on 16 vCPUs (AMD EPYC), summing to 3.1 min.", "BoltzTraP2, band interpolation and Boltzmann transport (10 atoms, 4 bands, 599 irreducible k-points): 9 s on 4 vCPUs (Intel Xeon).", "Together these used 50 vCPU-minutes."]}}